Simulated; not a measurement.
{"formula": "Na5Tm4Si4O16F", "space_group": "I-4", "property": "electronic permittivity and Born charges", "method": {"name": "HSE06 perturbation theory, with the ions held, on the structure from r²SCAN", "program": "our DFT code", "known_error": "In our tests of HSE06 on 19 crystals without moments, the electronic permittivity was typically 2% from the measured one, and at worst 35% too low, but no tested crystal had 4f in the core."}, "notes": ["The indices and the reflectance, at normal incidence, hold well below the gap and above the vibrations, and the polarisability is by Clausius and Mossotti's relation. A single permittivity is a mean over directions, and the single index and the reflectance follow from the mean electronic permittivity. The principal indices are listed lowest first, and the birefringence is their spread.", "Tensors have x along a and y in the plane of a and b, and a Born tensor is that of the atom at its site's listed position, with a row for each direction of the field. An element's sites are numbered in the structure's order.", "The structure's stability wasn't tested in HSE06.", "The remaining notes are on the crystal's structure and ground state.", "Tm is calculated as trivalent, with its 4f electrons held in the core, so their moment and levels are left out. Its PAW file is pslibrary's, regenerated with an added f projector that was set by agreement with VASP.", "Tm's empty 4f level may really lie below the conduction band, and narrow the gap.", "The gap in r²SCAN is usually too narrow, unless a real 4f level lies inside it."], "values": {"electronic_permittivity": 2.87, "refractive_index": 1.69, "principal_refractive_indices": [1.689, 1.689, 1.701], "birefringence": 0.013, "reflectance_below_the_gap": 0.066, "electronic_polarisability_Å3_per_formula_unit": 31.9, "electronic_permittivity_tensor": [[2.85, 0, 0], [0, 2.85, 0], [0, 0, 2.89]], "born_charges_e": [{"site": "Na1", "mean": 1.12, "tensor": [[1.12, 0.02, 0], [-0.02, 1.12, 0], [0, 0, 1.13]]}, {"site": "Na2", "mean": 1.13, "tensor": [[1.15, 0.05, -0.01], [0.07, 1.16, 0.01], [-0.01, 0.01, 1.08]]}, {"site": "Tm", "mean": 3.64, "tensor": [[3.96, -0.16, -0.16], [-0.14, 3.41, -0.02], [-0.05, -0.04, 3.55]]}, {"site": "Si", "mean": 2.95, "tensor": [[2.81, 0.43, -0.02], [0.37, 2.68, 0.07], [-0.08, 0.04, 3.36]]}, {"site": "O1", "mean": -1.99, "tensor": [[-2.25, -0.05, -0.51], [-0.07, -1.36, -0.39], [-0.48, -0.39, -2.37]]}, {"site": "O2", "mean": -1.98, "tensor": [[-2.12, -0.14, 0.36], [-0.08, -1.39, 0.41], [0.37, 0.43, -2.42]]}, {"site": "O3", "mean": -1.78, "tensor": [[-1.87, -0.14, -0.02], [-0.14, -2.1, -0.07], [-0.01, -0.09, -1.37]]}, {"site": "O4", "mean": -1.9, "tensor": [[-1.81, 0.23, 0.32], [0.19, -2.01, 0.05], [0.36, 0.01, -1.88]]}, {"site": "F", "mean": -1.4, "tensor": [[-1.63, -0.06, 0], [0.06, -1.63, 0], [0, 0, -0.93]]}]}, "structure": {"cell": {"a": 11.402, "c": 5.354}, "sites": [["Na", "2a", 0, 0, 0], ["Na", "8g", 0.0894, 0.3949, 0.4917], ["Tm", "8g", 0.115, 0.8187, 0.4755], ["Si", "8g", 0.1045, 0.2468, 0.9883], ["O", "8g", 0.0329, 0.205, 0.7405], ["O", "8g", 0.0489, 0.1851, 0.2347], ["O", "8g", 0.1112, 0.3886, 0.0151], ["O", "8g", 0.204, 0.7617, 0.0724], ["F", "2b", 0, 0, 0.5]], "relaxed_in": "r²SCAN", "starting_structure": "a calculated one from the Materials Project"}, "ground_state": {"method": "r²SCAN", "program": "our DFT code", "energy_above_hull_meV_per_atom": 7, "magnetic_order_without_4f_moments": "none"}, "run_times": {"this_property": ["Our DFT code, HSE06 single point (30 atoms, 3×3×3 k-mesh): 2.6 min on 16 vCPUs (Intel Xeon).", "Our DFT code, HSE06 DFPT permittivity and Born charges with their ground state (30 atoms, 3×3×3 k-mesh): 4.3 min on 32 vCPUs (AMD EPYC).", "Together these used 3.0 vCPU-hours."]}}